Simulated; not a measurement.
{"formula": "Rb2ScPuS4", "space_group": "P2/m", "property": "magnetic ground state among collinear orders", "method": {"name": "r²SCAN+rVV10", "program": "dft", "known_error": "On compounds of Ce, Yb and the actinides in our tests, it told rightly whether a magnet has a net moment or is an antiferromagnet in 29 of 41, and gave moments to 30 of 43 that have no magnetic order."}, "notes": ["The moments are spins alone, and a site's is that within a sphere whose radius is about 0.4 of its atom's shortest bond.", "The values with spin–orbit coupling rest on a further run, with no atom moved and the spins started along c. All the others leave it out. A small change in an actinide's spin doesn't show that the coupling matters little.", "A partly filled 5f shell has several states in r²SCAN, and a calculation can end in one that is up to 0.1 eV per atom above the lowest, with another gap and another ranking of the magnetic orders.", "The moments on plutonium are the spins alone, without the orbital moment, which opposes the spin and is usually as large or larger. The real moments on plutonium, and their order, may be quite different, or they may vanish. With five 5f electrons plutonium's real moment is about 1 μB at most, and with six it is zero, so a larger spin here doesn't mean a larger real moment.", "r²SCAN puts the filled 5f levels of plutonium too high and the empty ones too low, so the real gap may be much wider than r²SCAN's.", "With spin–orbit coupling a gap in r²SCAN+rVV10 is usually too narrow, so it needn't be nearer the real one than the gap without."], "caution": "Some of these results are doubtful; see the notes after them.", "structure": {"cell": {"a": 6.959, "b": 3.984, "c": 7.9, "beta": 106.76}, "sites": [["Rb", "1a", 0, 0, 0], ["Rb", "1e", 0.5, 0.5, 0], ["Sc", "1f", 0, 0.5, 0.5], ["Pu", "1g", 0.5, 0, 0.5], ["S", "2m", 0.2141, 0, 0.6864], ["S", "2n", 0.2511, 0.5, 0.3077]], "relaxed_in": "r²SCAN+rVV10", "starting_structure": "a calculated one from the Alexandria database"}, "values": {"magnetic_order": "antiferromagnetic", "kind_of_order_is_decided_in_this_method": true, "net_moment_μB_per_formula_unit": 0.0, "site_moments_μB": {"Pu": [4.69, -4.69]}, "with_spin_orbit": {"sizes_of_spin_moments_μB": {"Pu": 4.51}}, "without_it_on_the_same_k_points": {"sizes_of_spin_moments_μB": {"Pu": 4.69}}}, "ground_state": {"method": "r²SCAN+rVV10", "program": "dft", "energy_above_hull_meV_per_atom": 19}, "notes_on_the_results": {"notes": ["By their coarse meshes of k-points, the list's energies can be several meV off.", "Spins are opposed in all of the Pu–Pu pairs at 3.98 Å.", "This is the lowest state found from 11 collinear starts. The list's distances and energies, per Pu, are from rougher runs with fewer k-points, on the structure relaxed from parallel spins. With the two compared states relaxed and with the full k-points, this state lies 10.9 meV per Pu below parallel spins. The list leaves out further states, from −6.2 up.", "The ground state's band edges weren't searched for again with spin–orbit coupling, so its gap with that may be too wide."]}}